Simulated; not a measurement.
{"formula": "C31H41ClCuN5O", "space_group": "P1", "property": "orbital make-up of the electronic states", "method": {"name": "r²SCAN+rVV10, with Löwdin's projections of the states", "program": "our DFT code", "known_error": "In our tests on 61 crystals, our DFT code and VASP agreed within 0.05 eV on a centre and 1 point on a share nine times in ten, but another choice of orbitals often changes a share by 10 to 60% of itself, and typically moves a centre by 0.1 eV, or by 0.3 for an early metal's d and 0.7 for a metal's p."}, "notes": ["Our DFT code projects the states on free atoms' orbitals, made orthogonal by Löwdin's method, and our own script averages over energy, so counts and shares are approximate.", "A shell's centre is the mean energy of the middle 80% of its filled states, over all its element's atoms, and its marks are the means around their 10% and 90% points. Its count includes its share of the bonds, so a formally empty shell has one too.", "What a shell has below the lowest energy that is counted, as in the 2s bands of N, O and F, is left out, so its count can be short.", "Energies are from the valence-band top, and states are counted down to −12 eV. A shell may have gaps between its marks, so its centre is a mean and needn't be a level. Weight in a distant band can pull a mark far out, and the centre too.", "The shares of the highest filled and the lowest empty state are means over any states that are degenerate with them. Those within 0.3 eV can differ, since a flatter band nearby can outweigh that state.", "The rest of the states lies in shells that aren't named, such as most elements' outer s, or in no orbital, as between the atoms. Most metals' empty p shells aren't projected on, so their neighbours' counts and shares take in part of that weight.", "The remaining notes are on the crystal's structure and ground state.", "r²SCAN binds monovalent Cu in halides too weakly against divalent Cu and the metal, by 0.3 to 0.5 eV for each Cu atom in our tests against measurement. So it makes the real CuCl, CuBr and CuI unstable, and halides with less Cu too stable.", "r²SCAN+rVV10 puts Cu's and Ag's filled d levels too high, so such a compound's gap is typically 0.6 to 1.1 eV too narrow, and can close."], "structure": {"cell": {"a": 8.33, "b": 9.485, "c": 9.746, "alpha": 103.15, "beta": 106.69, "gamma": 93.26}, "sites": [["N", "1a", 0, 0, 0], ["N", "1a", 0.0034, 0.1053, 0.7563], ["N", "1a", 0.3199, 0.2148, 0.9517], ["N", "1a", 0.4386, 0.1232, 0.6206], ["N", "1a", 0.9827, 0.6514, 0.5389], ["H", "1a", 0.0086, 0.9562, 0.4489], ["H", "1a", 0.0246, 0.2992, 0.6819], ["H", "1a", 0.0884, 0.8633, 0.1329], ["H", "1a", 0.0813, 0.6881, 0.635], ["H", "1a", 0.1201, 0.5172, 0.1389], ["H", "1a", 0.1279, 0.9075, 0.6113], ["H", "1a", 0.1556, 0.2405, 0.2162], ["H", "1a", 0.1537, 0.1664, 0.6364], ["H", "1a", 0.1793, 0.5455, 0.4162], ["H", "1a", 0.2155, 0.786, 0.3435], ["H", "1a", 0.2603, 0.2886, 0.4097], ["H", "1a", 0.2474, 0.5021, 0.8044], ["H", "1a", 0.3294, 0.3782, 0.2924], ["H", "1a", 0.3548, 0.8161, 0.1511], ["H", "1a", 0.3705, 0.6691, 0.3346], ["H", "1a", 0.389, 0.789, 0.5976], ["H", "1a", 0.3941, 0.9797, 0.292], ["H", "1a", 0.4582, 0.5307, 0.5469], ["H", "1a", 0.4966, 0.6197, 0.0202], ["H", "1a", 0.5086, 0.2121, 0.1418], ["H", "1a", 0.5139, 0.6225, 0.7374], ["H", "1a", 0.5187, 0.433, 0.6836], ["H", "1a", 0.5525, 0.8614, 0.291], ["H", "1a", 0.5755, 0.8241, 0.553], ["H", "1a", 0.5652, 0.9234, 0.0562], ["H", "1a", 0.632, 0.4707, 0.195], ["H", "1a", 0.5955, 0.2812, 0.5277], ["H", "1a", 0.6035, 0.0854, 0.8969], ["H", "1a", 0.6876, 0.1056, 0.3464], ["H", "1a", 0.7488, 0.6762, 0.6477], ["H", "1a", 0.7826, 0.1963, 0.7854], ["H", "1a", 0.8157, 0.8147, 0.184], ["H", "1a", 0.8094, 0.6409, 0.903], ["H", "1a", 0.7957, 0.0335, 0.5586], ["H", "1a", 0.8341, 0.4572, 0.8346], ["H", "1a", 0.8407, 0.9155, 0.6772], ["H", "1a", 0.9242, 0.18, 0.2638], ["H", "1a", 0.9314, 0.4028, 0.1108], ["H", "1a", 0.9777, 0.6007, 0.8301], ["H", "1a", 0.9563, 0.587, 0.2071], ["H", "1a", 0.9761, 0.2663, 0.9281], ["Cu", "1a", 0.1956, 0.0243, 0.9244], ["C", "1a", 0.0008, 0.9065, 0.538], ["C", "1a", 0.0238, 0.4925, 0.1894], ["C", "1a", 0.1023, 0.4489, 0.3342], ["C", "1a", 0.1015, 0.2185, 0.7232], ["C", "1a", 0.2178, 0.3318, 0.3123], ["C", "1a", 0.2483, 0.2949, 0.8575], ["C", "1a", 0.3092, 0.4402, 0.8806], ["C", "1a", 0.3514, 0.7838, 0.3637], ["C", "1a", 0.4168, 0.8654, 0.269], ["C", "1a", 0.4409, -0.001, 0.5817], ["C", "1a", 0.449, 0.506, 1.0017], ["C", "1a", 0.4433, 0.8434, 0.5302], ["C", "1a", 0.4553, 0.2795, 0.0686], ["C", "1a", 0.5241, 0.4237, 0.0978], ["C", "1a", 0.544, 0.5361, 0.6569], ["C", "1a", 0.6881, 0.9463, 0.0433], ["C", "1a", 0.6979, 0.3165, 0.4904], ["C", "1a", 0.7086, 0.0362, 0.9535], ["C", "1a", 0.7281, 0.5667, 0.6633], ["C", "1a", 0.7506, 0.217, 0.389], ["C", "1a", 0.7763, 0.4606, 0.545], ["C", "1a", 0.8263, 0.8847, 0.1122], ["C", "1a", 0.8454, 0.5666, 0.8169], ["C", "1a", 0.8662, 0.0629, 0.9365], ["C", "1a", 0.8834, 0.259, 0.3419], ["C", "1a", 0.8988, 0.9907, 0.6295], ["C", "1a", 0.9074, 0.5023, 0.4926], ["C", "1a", 0.9015, 0.1665, 0.8496], ["C", "1a", 0.9124, 0.7518, 0.4702], ["C", "1a", 0.9637, 0.4025, 0.3924], ["C", "1a", 0.9786, 0.913, 0.086], ["O", "1a", 0.7821, 0.722, 0.3637], ["Cl", "1a", 0.2745, 0.8048, 0.8466]], "relaxed_in": "r²SCAN+rVV10", "starting_structure": "a measured one from the Crystallography Open Database"}, "values": {"filled_shells": {"N 2p": {"electrons_per_atom": 3.4, "centre_eV": -5.72, "lower_mark_eV": -9.9, "upper_mark_eV": -2.6}, "H 1s": {"electrons_per_atom": 0.6, "centre_eV": -6.44, "lower_mark_eV": -9.9, "upper_mark_eV": -4.1}, "Cu 3d": {"electrons_per_atom": 9.7, "centre_eV": -0.86, "lower_mark_eV": -3.2, "upper_mark_eV": -0.1}, "C 2p": {"electrons_per_atom": 2.7, "centre_eV": -6.17, "lower_mark_eV": -9.4, "upper_mark_eV": -3.2}, "O 2p": {"electrons_per_atom": 4.7, "centre_eV": -4.49, "lower_mark_eV": -8.0, "upper_mark_eV": -2.3}, "Cl 3p": {"electrons_per_atom": 5.7, "centre_eV": -3.14, "lower_mark_eV": -4.2, "upper_mark_eV": -1.7}}, "shares_within_0.3_eV_of_the_valence_band_top_percent": {"Cu 3d": 70, "N 2p": 12, "Cl 3p": 5, "C 2p": 5, "H 1s": 2, "the rest": 6}, "shares_within_0.3_eV_of_the_conduction_band_bottom_percent": {"C 2p": 65, "N 2p": 24, "Cu 3d": 3, "H 1s": 2, "the rest": 6}, "shares_of_the_highest_filled_state_percent": {"Cu 3d": 68, "N 2p": 16, "C 2p": 4, "H 1s": 3, "Cl 3p": 3, "the rest": 6}, "shares_of_the_lowest_empty_state_percent": {"C 2p": 63, "N 2p": 25, "Cu 3d": 3, "H 1s": 2, "the rest": 6}}, "ground_state": {"method": "r²SCAN+rVV10", "program": "our DFT code", "energy_above_hull_meV_per_atom": 144, "magnetic_order": "none"}, "run_times": {"this_property": ["Our DFT code, r²SCAN+rVV10 single point with density of states (80 atoms, 36 k-points, 252-point k-mesh for the density of states): 4.5 min on 16 vCPUs (AMD EPYC)."]}}